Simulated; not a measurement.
{"material": "amorphous SiO₂/largely crystalline HfO₂ with an oxide layer of 75% V and 25% La", "family": "dipole layers between amorphous silica and largely crystalline hafnia", "design": {"dopant": "La", "codopant": "V", "share": 75}, "added_cations_1e14_per_cm2": {"La": 1.81, "V": 5.44}, "method": "Learned potentials made this structure. NEP89 quenched the two films, and PET-MAD relaxed them, and then, with every mass set to 25 u, melted the middle of the stack at 5000 K, held it at 3200 K for 4.5 ps, cooled it to 1400 K in 9 ps and then to 100 K, and relaxed it. r²SCAN at 500 eV (PAW, Γ point, dipole correction) then relaxed it for up to 12 steps, towards 0.12 eV/Å. Atoms tagged 0 stayed where the potentials put them, and those tagged 2 moved as one body. The undoped stacks' and crystalline oxides' values were calculated beforehand in the DFT code, with the same PAW files. A threshold shift is the vacuum step of a blank, which is the same stack with a layer of HfO₂, less this stack's.", "check_against_measurements": "This method missed its check: for six elements, differences between mean shifts were 0.32 V off, where 0.25 was allowed and predicting no change gives 0.44. That supports a large change's direction, and not its size. The other quantities are unchecked. No measured shift was compared for V.", "limits": "There is no silicon channel, gate metal or fixed charge, and the layer was put at the interface by hand. The potentials have no explicit long-range electrostatics. PET-MAD's energies favour large dipoles more than r²SCAN's do, so it probably exaggerates differences between layers. The slab's free faces can set its gap. The melt's height is fixed by an assumed volume for each oxide, which the added thickness mostly repeats.", "note": "This is one small glass. Its step scatters from glass to glass by 0.6 to 1.2 V, depending on the layer, so only the mean of many is a prediction. A state's shares are as the DFT code divides it among the atoms, and another division would give other shares.", "zero_of_the_shifts": "The blank only adds HfO₂ to HfO₂, which should shift nothing, yet its vacuum step lies 0.26 ± 0.05 V from that of the stack with no layer, for an unknown cause. So the zero of these shifts is unsure by about that much, and those from the blank were mostly more negative than the measured ones.", "threshold_shift_of_all_cells_V": {"mean": -0.343, "standard_error": 0.073, "cells": 127, "mean_from_the_stack_with_no_layer": -0.077}, "r2SCAN": {"vacuum_step_hafnia_less_silica_eV": -0.815, "slab_gap_eV": 1.738, "highest_filled_state_shares": {"O": 0.94, "Si": 0.0, "Hf": 0.06, "La": 0.0, "V": 0.0}, "lowest_empty_state_shares": {"O": 0.26, "Si": 0.0, "Hf": 0.03, "La": 0.0, "V": 0.71}, "threshold_shift_V": -0.183, "largest_force_left_eV_per_angstrom": 0.107, "dopants": {"La": {"effective_coordination_number": 4.64, "oxygen_bond_angstrom": 2.367, "share_of_its_oxygens_on_Si": 0.56, "share_of_its_oxygens_on_Hf": 0.33}, "V": {"effective_coordination_number": 3.86, "oxygen_bond_angstrom": 1.712, "share_of_its_oxygens_on_Si": 0.17, "share_of_its_oxygens_on_Hf": 0.62}}, "Si_O_Si_bridges": 43, "oxygens_on_one_Si": 10, "O_O_bonds": 0}, "structure_from_the_learned_potentials": {"cell_angstrom": [10.5, 10.5, 30.0], "elements": "O O Si Si Si Si O Si O O O Si O O O O O O O O Si Si Si Si O O O O O O O Si O O O O O O Si O Si O O O Si Si Si Si O O Si Si Si O O O Si O O O O O O Si Si Si O O O O O O Hf O O O Hf O Hf O O Hf Hf O Hf O O O O Hf O Hf Hf O O O O O O O O O O O O O O O O Hf O O Hf Hf O Hf O O O O Hf Hf Hf O Hf Hf Hf Hf O O O O O O Hf O O O O Hf Hf O O Hf La O V V O O V O O O O O O O La V O O O O O V O O V O", "tags": "01000011111001110101001001000010001001101101101111101111101100010011000011211122222122212221112211222121211111121222211212121221121122211211212111111111111111111111111111", "positions_angstrom": [[1.488, 1.186, 7.12], [3.985, 1.452, 10.262], [5.208, 3.607, 6.464], [2.001, 6.512, 8.685], [0.108, 1.765, 7.815], [2.524, 10.424, 6.894], [8.444, 5.058, 11.557], [7.51, 1.145, 11.868], [4.277, 3.467, 12.022], [1.858, 10.105, 10.634], [5.898, 1.353, 12.115], [10.142, 4.735, 8.115], [2.964, 9.984, 8.413], [8.592, 7.681, 10.606], [4.281, 9.349, 10.342], [8.311, 2.365, 11.149], [0.076, 7.246, 5.321], [8.79, 9.516, 16.51], [6.92, 10.474, 6.333], [8.086, 1.046, 13.382], [5.449, 0.636, 6.667], [6.545, 5.991, 6.606], [4.285, 5.079, 11.8], [3.738, 6.014, 6.329], [5.057, 3.62, 8.081], [6.003, 0.877, 18.746], [7.717, 6.801, 5.85], [5.443, 2.107, 5.988], [2.614, 6.814, 5.497], [1.752, 9.341, 5.963], [2.315, 7.418, 10.004], [5.653, 4.68, 9.144], [9.348, 0.839, 7.306], [1.266, 7.563, 7.689], [7.633, 10.226, 11.08], [9.539, 5.99, 7.294], [3.376, 6.123, 7.914], [2.709, 8.51, 12.376], [8.196, 3.863, 10.518], [9.103, 8.836, 6.436], [2.778, 8.793, 10.755], [0.383, 1.616, 9.404], [10.342, 3.314, 7.334], [6.874, 5.913, 15.041], [6.452, 6.734, 13.656], [9.23, 7.217, 6.25], [4.35, 1.864, 11.81], [8.015, 1.659, 14.885], [4.624, 5.335, 10.218], [9.154, 4.244, 9.29], [0.486, 0.455, 10.564], [4.172, 0.146, 9.292], [1.315, 5.627, 12.852], [5.772, 8.157, 13.885], [6.67, 3.832, 10.038], [0.053, 6.465, 12.126], [8.927, 6.588, 11.814], [7.96, 9.428, 8.53], [0.259, 1.111, 11.992], [9.979, 9.79, 10.095], [6.523, 4.466, 6.038], [3.907, 4.44, 5.901], [3.986, 0.092, 6.147], [8.484, 9.242, 10.076], [1.427, 7.761, 6.072], [8.323, 10.082, 7.104], [5.49, 9.172, 16.684], [5.427, 5.786, 12.737], [5.176, 6.732, 6.139], [1.083, 5.178, 8.725], [6.45, 5.825, 8.257], [5.37, 0.556, 8.286], [7.343, 1.535, 20.214], [5.751, 6.95, 18.484], [7.397, 4.229, 22.857], [3.469, 8.382, 18.61], [3.921, 1.516, 20.461], [9.352, 5.494, 21.025], [7.398, 8.01, 24.236], [0.403, 6.763, 22.654], [3.898, 4.235, 22.866], [5.648, 5.346, 23.14], [3.896, 8.013, 24.242], [0.187, 0.193, 19.295], [5.648, 0.101, 23.148], [0.398, 4.234, 22.866], [9.147, 1.464, 24.629], [3.013, 3.438, 17.548], [2.147, 1.469, 24.636], [3.897, 2.765, 24.26], [5.648, 1.466, 24.626], [0.453, 6.736, 20.569], [7.098, 7.226, 20.553], [2.08, 2.808, 20.626], [2.148, 9.161, 24.673], [2.148, 3.913, 24.679], [9.096, 8.111, 21.036], [2.749, 5.586, 12.038], [9.144, 3.909, 24.678], [0.4, 9.488, 22.856], [3.89, 1.516, 22.673], [10.376, 7.312, 16.439], [2.146, 6.719, 24.619], [2.953, 9.005, 15.01], [7.396, 1.511, 22.671], [5.94, 4.272, 17.041], [1.508, 1.692, 16.223], [5.639, 5.7, 20.961], [7.637, 5.783, 19.224], [6.993, 10.317, 17.468], [7.765, 8.946, 19.099], [3.886, 6.764, 22.656], [10.277, 1.178, 17.396], [0.4, 8.011, 24.241], [5.65, 9.157, 24.668], [2.148, 0.107, 23.154], [7.398, 9.484, 22.85], [2.142, 5.572, 21.03], [5.476, 8.284, 20.799], [3.896, 9.488, 22.856], [1.911, 9.507, 19.231], [0.398, 2.764, 24.26], [5.692, 4.771, 19.052], [9.149, 6.714, 24.608], [0.386, 1.764, 20.581], [9.148, 5.345, 23.14], [2.147, 5.351, 23.145], [3.894, 7.106, 20.526], [5.648, 0.722, 21.115], [5.651, 3.911, 24.679], [4.16, 1.428, 15.981], [2.202, 0.247, 20.938], [5.646, 6.717, 24.607], [0.399, 1.516, 22.673], [7.398, 2.762, 24.257], [0.494, 5.322, 19.059], [7.136, 3.361, 19.491], [9.146, 9.154, 24.666], [0.265, 2.727, 18.602], [9.064, 4.339, 19.313], [9.149, 0.101, 23.149], [3.031, 0.791, 18.584], [7.396, 6.758, 22.652], [2.268, 4.297, 19.286], [5.013, 10.17, 14.374], [4.454, 3.278, 19.813], [7.266, 4.514, 16.045], [9.266, 9.309, 19.842], [9.502, 1.623, 15.531], [8.577, 4.462, 17.098], [10.31, 8.848, 16.09], [7.471, 3.197, 14.878], [0.89, 9.816, 17.117], [7.947, 7.023, 13.02], [3.721, 5.653, 19.058], [4.081, 6.783, 16.339], [1.72, 6.621, 14.135], [2.105, 8.105, 20.709], [1.19, 1.981, 13.765], [4.676, 7.766, 17.418], [8.476, 1.03, 18.358], [0.926, 4.154, 13.304], [0.403, 9.099, 14.327], [9.2, 2.785, 20.674], [6.899, 0.781, 15.674], [1.932, 8.326, 13.935], [8.963, 0.206, 20.977], [3.441, 1.166, 12.95], [3.006, 1.814, 17.077], [0.136, 8.289, 19.168]]}, "structure_after_r2SCAN": {"cell_angstrom": [10.5, 10.5, 30.0], "elements": "O O Si Si Si Si O Si O O O Si O O O O O O O O Si Si Si Si O O O O O O O Si O O O O O O Si O Si O O O Si Si Si Si O O Si Si Si O O O Si O O O O O O Si Si Si O O O O O O Hf O O O Hf O Hf O O Hf Hf O Hf O O O O Hf O Hf Hf O O O O O O O O O O O O O O O O Hf O O Hf Hf O Hf O O O O Hf Hf Hf O Hf Hf Hf Hf O O O O O O Hf O O O O Hf Hf O O Hf La O V V O O V O O O O O O O La V O O O O O V O O V O", "tags": "01000011111001110101001001000010001001101101101111101111101100010011000011211122222122212221112211222121211111121222211212121221121122211211212111111111111111111111111111", "positions_angstrom": [[1.488, 1.186, 7.12], [3.926, 1.479, 10.198], [5.208, 3.607, 6.464], [2.001, 6.512, 8.685], [0.108, 1.765, 7.815], [2.524, 10.424, 6.894], [8.501, 4.98, 11.57], [7.473, 1.093, 11.761], [4.265, 3.46, 11.983], [1.85, 10.088, 10.63], [5.865, 1.331, 11.974], [10.142, 4.735, 8.115], [2.964, 9.984, 8.413], [8.599, 7.613, 10.556], [4.29, 9.361, 10.344], [8.291, 2.293, 11.027], [0.076, 7.246, 5.321], [8.826, 9.697, 16.43], [6.92, 10.474, 6.333], [8.018, 0.997, 13.274], [5.449, 0.636, 6.667], [6.545, 5.991, 6.606], [4.264, 5.066, 11.756], [3.738, 6.014, 6.329], [5.057, 3.62, 8.081], [5.749, 0.751, 18.531], [7.717, 6.801, 5.85], [5.443, 2.107, 5.988], [2.614, 6.814, 5.497], [1.752, 9.341, 5.963], [2.323, 7.419, 10.001], [5.653, 4.68, 9.144], [9.348, 0.839, 7.306], [1.266, 7.563, 7.689], [7.607, 10.151, 11.037], [9.539, 5.99, 7.294], [3.376, 6.123, 7.914], [2.764, 8.502, 12.366], [8.199, 3.828, 10.497], [9.103, 8.836, 6.436], [2.788, 8.794, 10.745], [0.373, 1.592, 9.403], [10.342, 3.314, 7.334], [6.768, 5.932, 14.979], [6.429, 6.72, 13.564], [9.23, 7.217, 6.25], [4.325, 1.87, 11.736], [7.846, 1.668, 14.737], [4.589, 5.33, 10.178], [9.132, 4.248, 9.266], [0.467, 0.419, 10.55], [4.172, 0.146, 9.292], [1.302, 5.608, 12.81], [5.757, 8.15, 13.726], [6.661, 3.862, 10.065], [0.062, 6.461, 12.078], [8.935, 6.536, 11.779], [7.96, 9.428, 8.53], [0.207, 1.064, 11.975], [9.981, 9.736, 10.081], [6.523, 4.466, 6.038], [3.907, 4.44, 5.901], [3.986, 0.092, 6.147], [8.489, 9.183, 10.056], [1.427, 7.761, 6.072], [8.323, 10.082, 7.104], [5.4, 9.031, 16.521], [5.424, 5.758, 12.661], [5.176, 6.732, 6.139], [1.083, 5.178, 8.725], [6.45, 5.825, 8.257], [5.37, 0.556, 8.286], [7.03, 1.424, 20.048], [5.407, 6.824, 18.405], [7.046, 4.082, 22.638], [3.209, 8.265, 18.382], [3.56, 1.397, 20.297], [8.979, 5.373, 20.809], [7.047, 7.863, 24.017], [0.051, 6.616, 22.436], [3.546, 4.087, 22.648], [5.297, 5.198, 22.922], [3.544, 7.866, 24.023], [-0.128, -0.008, 19.058], [5.297, -0.046, 22.93], [0.046, 4.086, 22.648], [8.796, 1.317, 24.41], [2.688, 3.291, 17.309], [1.795, 1.322, 24.417], [3.546, 2.618, 24.041], [5.296, 1.319, 24.408], [0.131, 6.567, 20.357], [6.779, 7.064, 20.334], [1.736, 2.66, 20.467], [1.796, 9.014, 24.454], [1.796, 3.766, 24.461], [8.762, 7.966, 20.846], [2.732, 5.566, 12.0], [8.793, 3.762, 24.459], [0.049, 9.34, 22.638], [3.539, 1.368, 22.454], [10.07, 7.216, 16.228], [1.795, 6.571, 24.401], [2.915, 8.942, 14.999], [7.045, 1.364, 22.452], [5.672, 4.18, 16.823], [1.289, 1.415, 16.075], [5.304, 5.539, 20.746], [7.305, 5.635, 18.981], [6.825, 10.275, 17.309], [7.521, 8.812, 18.825], [3.534, 6.616, 22.437], [10.008, 1.016, 17.193], [0.048, 7.864, 24.022], [5.298, 9.01, 24.449], [1.796, -0.04, 22.935], [7.046, 9.337, 22.631], [1.793, 5.398, 20.812], [5.172, 8.133, 20.635], [3.545, 9.341, 22.638], [1.639, 9.335, 19.039], [0.046, 2.617, 24.042], [5.334, 4.62, 18.84], [8.798, 6.567, 24.389], [0.05, 1.587, 20.357], [8.796, 5.198, 22.921], [1.796, 5.204, 22.926], [3.602, 6.947, 20.293], [5.3, 0.598, 20.894], [5.299, 3.764, 24.46], [3.95, 1.331, 15.807], [1.85, 0.1, 20.732], [5.294, 6.57, 24.388], [0.048, 1.369, 22.455], [7.046, 2.615, 24.038], [0.142, 5.163, 18.856], [6.775, 3.244, 19.348], [8.795, 9.007, 24.447], [0.037, 2.55, 18.428], [8.718, 4.194, 19.127], [8.798, -0.046, 22.931], [2.774, 0.646, 18.413], [7.045, 6.61, 22.434], [1.912, 4.114, 19.085], [4.922, 10.121, 14.222], [4.085, 3.125, 19.568], [7.026, 4.439, 15.874], [8.986, 9.138, 19.642], [9.303, 1.736, 15.414], [8.32, 4.311, 16.916], [10.214, 8.76, 15.933], [7.194, 3.164, 14.655], [0.852, 9.552, 16.977], [7.944, 6.974, 12.971], [3.368, 5.487, 18.836], [3.96, 6.676, 16.138], [1.702, 6.587, 14.103], [1.799, 7.922, 20.486], [1.196, 1.98, 13.698], [4.476, 7.688, 17.238], [8.213, 1.057, 18.2], [0.891, 4.147, 13.255], [0.378, 9.045, 14.211], [8.883, 2.647, 20.483], [6.756, 0.737, 15.505], [1.921, 8.286, 13.889], [8.664, 0.063, 20.75], [3.412, 1.153, 12.854], [2.785, 1.655, 16.92], [-0.179, 8.11, 18.963]]}, "run_times": ["melt and quench of 2 cells with the learned potential PET-MAD, 64 runs (170 atoms): 3,049 to 9,246 s each on 4 vCPUs (AMD EPYC).", "r²SCAN relaxation, 128 runs (170 atoms): 120 to 1,245 s each on 16 vCPUs (AMD EPYC, Intel Xeon).", "HSE06 single point, 4 runs (170 atoms): 857 to 1,393 s each on 16 vCPUs (AMD EPYC, Intel Xeon)."]}